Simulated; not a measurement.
{"title": "Dissociative adsorption, on bare TiN(100): W(CO)₆ dissociates at its bond to CO", "sort": "dissociative adsorption", "process": "Steps of this sort occur in chemical vapour and atomic layer deposition. These molecules and this surface are one of many combinations that were calculated for comparison, and need not be a working process.", "equation": "W(CO)₆ → W(CO)₅* + CO*", "notation": "A star marks what is bound to the surface. CO is carbonyl.", "surface": "bare TiN(100)", "molecules": ["W(CO)₆, hexacarbonyltungsten"], "series": [{"series": "on several surfaces: W(CO)₆ dissociates at its bond to CO", "what_changes": "the surface", "here": "bare TiN(100)"}, {"series": "on bare TiN(100): WL₆ dissociates at its bond to L", "what_changes": "the ligand L", "here": "CO"}], "method": {"slab": "The slab was cut from the bulk crystal, with 4 atomic layers. The lowest 2 are held at the bulk's places. The cell has r²SCAN+rVV10's own lattice constants. For this record DFT relaxed all but the 52 held atoms of the slab's 104 (Ti₅₂N₅₂), in a periodic cell of 10.77 by 10.77 Å at 90° (1.16 nm²) that is 25 Å high.", "dft": "Plane-wave PAW DFT in our DFT code, with a cutoff of 540 eV (around which the plane waves fade out), a 3×3 mesh of k-points centred on Γ, Gaussian smearing of 0.2 eV and a dipole correction. Each gas is one molecule in a box, at the same cutoff. Structures were converged on r²SCAN+rVV10's own forces, to 0.03 eV/Å unless a doubt says otherwise, by our optimiser, in which a learned potential only chooses the next point. Each energy is then a single point with a search for lower electronic states, magnetic ones included. The values in rev-vdW-DF2 and RPBE are such single points on r²SCAN+rVV10's structures, and not those methods' own minima or saddles. RPBE has no dispersion term, so can put a state that dispersion binds, as it does a large adsorbed molecule, far too high.", "search": "Paths were searched with the potential PET-MAD (PET-MAD-S 1.6, learned from r²SCAN without spin), with D3(BJ) added. From 8 choices of reacting atoms it relaxed 202 poses with the bonds half made, tried to climb from 33 of them to saddles, and drove the bonds from 20 other starts, and found 8 paths, repeats included. The choices were of these sorts: with the molecule's W brought to an N atom bonded to five Ti, and its C to a Ti atom bonded to five N; over one Ti atom; with the molecule's W brought to a Ti atom bonded to five N, and its C to a Ti atom bonded to five N; with only the ligand brought to a Ti atom bonded to five N. A second learned potential made 150 further searches for saddles and relaxed 200 poses of the adsorbed gas. 4 of the lowest paths were then tried in DFT. The record gives one that runs downhill from the gas if there is one, and otherwise the lowest, preferring those without side reactions. Each saddle has a negative curvature in DFT, and was followed down on both sides. A lower path, or another reaction altogether, may exist. Any barrier between the gas and the path's start wasn't searched for in DFT.", "zero_point_terms": "They are harmonic, from the vibrations of 19 atoms at and around the reacting bonds, with all the others held. Each is for r²SCAN+rVV10's own states, and needn't suit a method whose value is between others.", "warnings": "The optimiser's points go through the program's interface for dynamics, which can warn of a trajectory's energy whenever the search jumps to an unrelated structure. A real change of electronic state at a given structure shows against its single point, and is then listed as a doubt."}, "known_errors": ["This sort of step missed our check against measurements. Against 10 barriers from the gas to the dissociation of H₂, CH₄ and NH₃ on elemental metals, derived from experiments, r²SCAN+rVV10 was off by 0.34 eV on average (55% of their mean size), and too low in 9. Of 24 differences over 0.3 eV between those cases, r²SCAN+rVV10 had the right sign in 24, and was off by 0.26 eV (35%) on average. Most of the references are for a rigid face, where ours relaxes. That of H₂ on Ru is on the way in from the gas, where ours is a later saddle. No precursor was checked.", "In 97 random steps of this kind, searched with one potential, a second search with twice the tries found a path more than 0.1 eV lower, or one with no barrier, in 16, where barriers averaged 0.9 eV. Three slower ones hadn't ended, and neither search can find a mechanism that wasn't among its routes.", "On our structures, mostly of non-metals, VASP's single points repeated 133 of r²SCAN+rVV10's barriers to 0.008 eV on average (1% of their mean size), and 159 reaction energies to 0.012 eV (1%). A finer k-mesh moved such values by under 0.01 eV on average (under 1%), and by 0.17 eV at most.", "Reactions weren't tested so.", "Energies are electronic ones, extrapolated to no smearing, with no zero-point, thermal or entropy terms and no spin–orbit coupling. They hold for this slab and coverage, and the slab's size wasn't varied for this case."], "doubts": ["Some of these results are doubtful; see the notes after them."], "reacting_bonds": {"site_and_mechanism": "over one Ti atom (as the search began, since a pair that it drew together doesn't meet on the path)", "bonds_to_break": ["W105–C108"], "pairs_that_the_search_drew_together": ["W105–Ti82", "C108–Ti82"]}, "outcome": "One saddle was found on the path.", "values": [{"quantity": "barrier, for a later part of the step", "definition": "The energy of the saddle less that of the path's start.", "eV": null, "withheld_because": ["The barrier counts from a state in which the step's bond has already parted, so it's a later move's."]}, {"quantity": "saddle's energy from the gas, for a later part of the step", "definition": "The energy of the saddle less that of the reactants apart. It's negative where the saddle lies below the gas's level.", "eV": {"r²SCAN+rVV10": -1.91, "rev-vdW-DF2": -1.22, "RPBE": 0.79}, "agreement": "The slab's 2 methods with dispersion agree on the sign, and span 0.69 eV, or 36% of r²SCAN+rVV10's value. RPBE, without dispersion, has the opposite sign to r²SCAN+rVV10.", "zero_point_term_to_add_eV": {"r²SCAN+rVV10": -0.05}}, {"quantity": "reverse barrier, for a part of the step", "definition": "The energy of the saddle less that of the path's end.", "eV": {"r²SCAN+rVV10": 0.66, "rev-vdW-DF2": 0.65, "RPBE": 0.51}, "agreement": "The slab's 2 methods with dispersion span 0.01 eV, or 2% of r²SCAN+rVV10's value.", "zero_point_term_to_add_eV": {"r²SCAN+rVV10": -0.05}}, {"quantity": "largest rise", "definition": "Each method's own largest rise from one state to a later one, between the reactants and the products, among the states that it calculated. In r²SCAN+rVV10 it's from the path's start to the saddle.", "eV": null, "withheld_because": ["The barrier counts from a state in which the step's bond has already parted, so it's a later move's."]}, {"quantity": "adsorption energy", "definition": "The energy of the adsorbed complex less that of the reactants apart. It's negative where the gas binds, before it reacts. Only places near the reacting sites were searched.", "eV": {"r²SCAN+rVV10": -1.7, "rev-vdW-DF2": -1.13, "RPBE": 0.78}, "agreement": "The slab's 2 methods with dispersion agree on the sign, and span 0.57 eV, or 34% of r²SCAN+rVV10's value. RPBE, without dispersion, has the opposite sign to r²SCAN+rVV10.", "zero_point_term_to_add_eV": {"r²SCAN+rVV10": 0.0}}, {"quantity": "reaction energy", "definition": "The energy of the path's end less that of the reactants apart. It's negative where the step releases energy. The product is the minimum in which this path ends, and may not be the lowest.", "eV": {"r²SCAN+rVV10": -2.57, "rev-vdW-DF2": -1.87, "RPBE": 0.27}, "agreement": "The slab's 2 methods with dispersion agree on the sign, and span 0.70 eV, or 27% of r²SCAN+rVV10's value. RPBE, without dispersion, has the opposite sign to r²SCAN+rVV10.", "zero_point_term_to_add_eV": {"r²SCAN+rVV10": 0.0}}], "notes": ["A separate search over sites and conformers found no product of this equation alone that lies more than 0.05 eV below this path's.", "No rate is given, since the barrier or the vibrations that were calculated don't support one.", "rev-vdW-DF2's values are less sure, since the program warned of the path's start, the saddle, the path's end and the adsorbed complex (density in vacuum).", "RPBE's values are less sure, since the program warned of the path's start, the saddle, the path's end and the adsorbed complex (density in vacuum)."], "states": {"about": "All of these are r²SCAN+rVV10's, unless a key names another method. An atom's number is its place in the cell, and a bonded neighbour is any atom within about 1.3 times the sum of the covalent radii, which at a saddle can be a mere contact. Energies count from the surface before the step, with any arriving gas far away. An imaginary wavenumber is from DFT's curvature along a direction that the optimiser's model gave, so its size is a lower limit. Stiff vibrations are the harmonic ones above 1300 cm⁻¹, of the atoms around the reacting bonds alone. Where a molecule has no bound empty level, its LUMO is a state of its box. A d band's centre is taken from 10 eV below the Fermi level to 5 eV above. The dipole is the whole cell's, and is positive where its positive end is on top.", "in_order": [{"state": "the surface before the step", "is": "a minimum", "bonded_neighbours_Å": {"Ti82": "N69 2.00, N104 2.12, N95 2.12, N103 2.12, N94 2.12"}, "bader_charges_e": {"Ti82": 1.84}, "work_function_eV": 2.79, "d_band_centres_from_the_fermi_level_eV": {"Ti82": 0.6}, "dipole_e_Å": -0.14}, {"state": "the arriving gas", "is": "a molecule of WC₆O₆", "lengths_Å": {"W105–C108": 2.05}, "stiff_vibrations_per_cm": [2039, 2039, 2040, 2065, 2066, 2168], "bonded_neighbours_Å": {"W105": "C116 2.05, C108 2.05, C112 2.05, C110 2.05, C114 2.05, C106 2.05", "C108": "O109 1.14, W105 2.05"}, "bader_charges_e": {"W105": 1.63, "C108": 0.9}, "homo_lumo_gap_eV": {"r²SCAN+rVV10": 3.86}}, {"state": "the adsorbed complex", "is": "a minimum off the path, the lowest that was found with the gas whole, which may lie at another site", "energy_eV": -1.7, "lengths_Å": {"W105–C108": 2.03, "C114–Ti82": 2.12, "O115–Ti83": 2.1}, "stiff_vibrations_per_cm": [1445, 1820, 1831, 1894, 2041, 2099], "bonded_neighbours_Å": {"Ti82": "C114 2.12, N95 2.15, N104 2.15, N103 2.17, N94 2.18, N69 2.22", "Ti83": "N92 2.08, N96 2.08, N70 2.09, N95 2.19, N104 2.19, O115 2.10, C114 2.61", "W105": "C110 1.97, C106 2.01, C116 2.01, C108 2.03, C112 2.08, C114 2.23", "C108": "O109 1.15, W105 2.03", "C114": "O115 1.24, Ti82 2.12, Ti83 2.61, W105 2.23", "O115": "C114 1.24, Ti83 2.10"}, "bader_charges_e": {"Ti82": 1.84, "Ti83": 1.93, "W105": 1.63, "C108": 0.86, "C114": 0.39, "O115": -1.25, "sum over the atoms from the gas": -1.32}, "work_function_eV": 3.86, "dipole_e_Å": -0.85, "other_bonds_since_the_reactants": "Ti81–O111, Ti82–C114, Ti83–C114, Ti83–O115, Ti86–O107 and Ti91–O117 formed"}, {"state": "the path's start", "is": "a minimum", "energy_eV": -1.96, "lengths_Å": {"W105–C108": 5.85, "W105–Ti82": 3.22, "C108–Ti82": 6.73}, "stiff_vibrations_per_cm": [1728, 1733, 1757, 1858, 2051, 2109], "bonded_neighbours_Å": {"Ti82": "N69 2.12, N104 2.13, N95 2.13, N103 2.13, N94 2.13, W105 3.22", "W105": "C112 1.97, C116 1.98, C110 1.98, C106 1.98, C114 2.02, Ti82 3.22", "C108": "O109 1.13"}, "bader_charges_e": {"Ti82": 1.85, "W105": 1.45, "C108": 1.24, "sum over the atoms from the gas": -1.5}, "work_function_eV": 4.48, "dipole_e_Å": -1.26, "other_bonds_since_the_reactants": "Ti81–O113, Ti83–O111, Ti86–O107, Ti89–O109 and Ti91–O117 formed"}, {"state": "the saddle", "is": "a saddle", "energy_eV": -1.91, "lengths_Å": {"W105–C108": 5.83, "W105–Ti82": 3.22, "C108–Ti82": 6.56}, "imaginary_wavenumber_per_cm": 92, "stiff_vibrations_per_cm": [1728, 1732, 1757, 1858, 2050, 2125], "bonded_neighbours_Å": {"Ti82": "N69 2.12, N104 2.13, N95 2.13, N103 2.13, N94 2.13, W105 3.22", "W105": "C112 1.97, C116 1.98, C110 1.98, C106 1.98, C114 2.02, Ti82 3.22", "C108": "O109 1.13"}, "bader_charges_e": {"Ti82": 1.85, "W105": 1.45, "C108": 1.23, "sum over the atoms from the gas": -1.48}, "work_function_eV": 4.46, "dipole_e_Å": -1.25, "other_bonds_since_the_reactants": "Ti81–O113, Ti83–O111, Ti86–O107 and Ti91–O117 formed"}, {"state": "the path's end", "is": "a minimum", "energy_eV": -2.57, "lengths_Å": {"W105–C108": 4.49, "W105–Ti82": 3.21, "C108–Ti82": 4.82}, "stiff_vibrations_per_cm": [1728, 1729, 1756, 1857, 2052, 2089], "bonded_neighbours_Å": {"Ti82": "N104 2.10, N69 2.12, N103 2.13, N94 2.13, N95 2.13, W105 3.21", "W105": "C116 1.98, C110 1.98, C106 1.98, C112 1.98, C114 2.03, Ti82 3.21", "C108": "O109 1.13, Ti79 2.18"}, "bader_charges_e": {"Ti82": 1.86, "W105": 1.45, "C108": 1.0, "sum over the atoms from the gas": -1.6}, "work_function_eV": 4.58, "dipole_e_Å": -1.32, "other_bonds_since_the_reactants": "Ti79–C108, Ti81–O113, Ti83–O111, Ti86–O107 and Ti91–O117 formed"}]}, "structures": {"about": "Positions in Å of the reacting groups and the atoms that hold them, with the vacuum along +z. The slab is periodic in its plane, so two bonded atoms may be printed a cell apart. The minima and saddles are r²SCAN+rVV10's.", "the path's start": "N69 9.94 4.14 10.28; Ti79 9.12 8.28 12.23; Ti81 8.27 1.64 12.32; Ti82 9.94 4.14 12.39; Ti83 11.61 6.65 12.32; Ti86 12.44 2.47 12.32; Ti89 6.62 -0.83 12.28; Ti91 7.44 5.81 12.32; N94 10.36 2.06 12.34; N95 12.03 4.56 12.34; N103 7.86 3.73 12.34; N104 9.53 6.23 12.34; W105 9.94 4.15 15.61; C106 11.53 3.09 15.07; O107 12.41 2.50 14.54; C108 6.79 -0.77 15.75; O109 6.66 -0.84 14.62; C110 11.00 5.73 15.07; O111 11.59 6.61 14.53; C112 8.89 2.57 15.07; O113 8.30 1.69 14.54; C114 9.95 4.15 17.63; O115 9.95 4.15 18.78; C116 8.36 5.21 15.07; O117 7.48 5.80 14.54", "the saddle": "N69 9.94 4.14 10.28; Ti79 9.12 8.28 12.23; Ti81 8.27 1.64 12.32; Ti82 9.94 4.15 12.39; Ti83 11.61 6.65 12.32; Ti86 12.44 2.47 12.32; Ti89 6.62 -0.83 12.26; Ti91 7.44 5.81 12.32; N94 10.36 2.06 12.34; N95 12.03 4.56 12.34; N103 7.86 3.73 12.34; N104 9.53 6.23 12.34; W105 9.94 4.15 15.61; C106 11.53 3.09 15.07; O107 12.40 2.50 14.54; C108 7.60 -1.29 15.40; O109 6.70 -0.93 14.81; C110 11.00 5.73 15.07; O111 11.59 6.61 14.53; C112 8.89 2.57 15.07; O113 8.31 1.68 14.53; C114 9.94 4.15 17.63; O115 9.94 4.15 18.78; C116 8.36 5.21 15.07; O117 7.48 5.80 14.54", "the path's end": "N69 9.94 4.15 10.28; Ti79 9.11 8.30 12.33; Ti81 8.27 1.64 12.32; Ti82 9.94 4.14 12.40; Ti83 11.62 6.64 12.33; Ti86 12.44 2.47 12.32; Ti89 6.62 -0.83 12.24; Ti91 7.43 5.80 12.33; N94 10.36 2.06 12.34; N95 12.03 4.56 12.34; N103 7.85 3.72 12.34; N104 9.53 6.21 12.34; W105 9.94 4.13 15.61; C106 11.53 3.08 15.07; O107 12.41 2.49 14.53; C108 9.10 -2.37 14.51; O109 9.08 -2.27 15.64; C110 11.01 5.70 15.07; O111 11.62 6.57 14.54; C112 8.89 2.54 15.07; O113 8.30 1.66 14.53; C114 9.94 4.13 17.63; O115 9.94 4.13 18.78; C116 8.35 5.17 15.07; O117 7.46 5.74 14.54"}, "notes_on_the_results": {"doubts": ["At the path's start W105–C108 parted already. No saddle was located for that, and one may lie higher.", "At the saddle none of the step's own bonds is clearly forming or breaking: each is either well beyond a bond's length or little changed by the unstable mode, in which C108 moves most. So it's either a very loose saddle or that of another motion on the way, such as a group's turning. Values that rest on it are this path's, and a better path may lie lower.", "The barrier counts from the path's start, in which a bond has already changed, and which lies 0.26 eV below the whole adsorbed gas.", "The program warned of the electronic state or energy of the path's start (density in vacuum).", "The program warned of the electronic state or energy of the saddle (density in vacuum).", "The program warned of the electronic state or energy of the path's end (density in vacuum).", "The program warned of the electronic state or energy of the adsorbed complex (density in vacuum)."]}, "run_times": ["search for the step's paths with the learned potential PET-MAD and D3(BJ) (117 atoms): 3,519 s on 16 vCPUs (Intel Xeon).", "first guesses at the step's saddles with the learned potential PET-MAD and D3(BJ) (117 atoms): 280 s on 16 vCPUs (Intel Xeon).", "searches for saddles and their ends with a learned potential, and not DFT, 3 runs (117 atoms): 9 to 660 s each on one shared H100.", "turning groups about their bonds, with no energies: 3 s on 4 vCPUs (AMD EPYC).", "relaxations with a learned potential, and not DFT, 2 runs (117 atoms): 18 to 79 s each on one shared H100.", "checks of the proposed structures with the learned potential PET-MAD and D3(BJ), 2 runs (117 atoms): 22 to 100 s each on 8 vCPUs (AMD EPYC, Intel Xeon).", "r²SCAN+rVV10 relaxation in our DFT code, with the learned potential PET-MAD choosing the steps, 9 runs (104 to 117 atoms): 229 to 3,700 s each on 16 vCPUs (AMD EPYC, Intel Xeon).", "r²SCAN+rVV10 single point in our DFT code, with a search for lower electronic states, 12 runs (104 to 117 atoms): 637 to 6,379 s each on 16 vCPUs (AMD EPYC, AMD EPYC 9755, Intel Xeon, Intel Xeon 6975P-C, Intel Xeon Platinum 8488C).", "r²SCAN+rVV10 relaxation of a molecule in our DFT code, with the learned potential PET-MAD choosing the steps, 2 runs (13 atoms): 105 to 215 s each on 8 vCPUs (AMD EPYC).", "r²SCAN+rVV10 single point of a molecule in our DFT code, with a search for lower electronic states (13 atoms): 50 s on 8 vCPUs (AMD EPYC).", "r²SCAN+rVV10 search for saddles and their ends in our DFT code, with the learned potential PET-MAD choosing the steps (117 atoms): 36,734 s on 16 vCPUs (Intel Xeon).", "search for the lowest product with the learned potential PET-MAD and D3(BJ) (117 atoms): 524 s on 16 vCPUs (Intel Xeon).", "rev-vdW-DF2 single point of a molecule in our DFT code, with a search for lower electronic states (13 atoms): 41 s on 8 vCPUs (AMD EPYC).", "RPBE single point of a molecule in our DFT code, with a search for lower electronic states (13 atoms): 24 s on 8 vCPUs (AMD EPYC).", "rev-vdW-DF2 single point in our DFT code, with a search for lower electronic states, 2 runs (104 to 117 atoms): 592 to 700 s each on 16 vCPUs (AMD EPYC 9755, Intel Xeon 6975P-C).", "RPBE single point in our DFT code, with a search for lower electronic states, 2 runs (104 to 117 atoms): 407 to 670 s each on 16 vCPUs (AMD EPYC, AMD EPYC 9755).", "rev-vdW-DF2 single points on 3 structures in our DFT code, with a search for lower electronic states (117 atoms): 3,116 s on 16 vCPUs (Intel Xeon).", "RPBE single points on 3 structures in our DFT code, with a search for lower electronic states (117 atoms): 1,324 s on 16 vCPUs (AMD EPYC).", "r²SCAN+rVV10 force constants by finite differences in our DFT code, 5 runs (104 to 117 atoms): 1,372 to 10,857 s each on 16 vCPUs (AMD EPYC, Intel Xeon, Intel Xeon Platinum 8375C).", "r²SCAN+rVV10 force constants by finite differences in our DFT code (13 atoms): 570 s on 8 vCPUs (AMD EPYC)."]}